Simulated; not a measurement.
{"formula": "Sc3ZrRu4", "space_group": "R-3m", "property": "Mössbauer parameters", "of": {"nucleus": "99Ru"}, "method": {"name": "r²SCAN", "program": "our DFT code", "known_error": "In our tests its isomer shifts missed 11 measured ones by 0.06 mm/s on average, of a range of 1.9."}, "notes": ["The parameters are for atoms at rest. Velocities are for the γ ray of 89.4 keV. The coupling is eQVzz, for the excited level's tabulated quadrupole moment Q of +231 mb (Stone, IAEA, INDC(NDS)-0833, 2021). A site's number counts its element's sites in the structure's order.", "The isomer shift is against Ru metal, from the density at the nucleus by a straight line that is fitted to the measured shifts of 11 sites. Four of those are complex ions, which we calculated in salts of our own choice. We haven't compared this nucleus's calculated couplings with measured ones."], "values": {"sites": {"Ru1": {"isomer_shift_mm_per_s": -0.09, "quadrupole_coupling_mm_per_s": -0.08, "Vzz_1e21_V_per_m2": -0.98, "asymmetry": 0, "Vzz_axis": "along c (towards a neighbouring Sc)"}, "Ru2": {"isomer_shift_mm_per_s": -0.11, "quadrupole_coupling_mm_per_s": 0.12, "Vzz_1e21_V_per_m2": 1.59, "asymmetry": 0, "Vzz_axis": "along c (along its bonds to Sc and Zr)"}}, "mean_isomer_shift_mm_per_s": -0.1}, "structure": {"cell": {"a": 4.54, "c": 22.196}, "sites": [["Sc", "3a", 0, 0, 0], ["Sc", "6c", 0, 0, 0.2518], ["Zr", "3b", 0, 0, 0.5], ["Ru", "6c", 0, 0, 0.1259], ["Ru", "6c", 0, 0, 0.376]], "relaxed_in": "r²SCAN", "starting_structure": "a calculated one from the Alexandria database"}, "ground_state": {"method": "r²SCAN", "program": "our DFT code", "energy_above_hull_meV_per_atom": 0, "magnetic_order": "none"}, "repeats": [{"of": "a Mössbauer calculation", "report": ["Mössbauer parameters of ⁹⁹Ru, by VASP in r²SCAN, for the crystal at rest and without moments. Every atom is held where it was in our DFT code's calculation of the quadrupole splitting.", "Ru1: quadrupole coupling eQVzz −0.06 mm/s, from Vzz = −0.82 along c (towards a neighbouring Sc) and η = 0 (a coarser mesh of k-points changes it by 0.01 mm/s).", "Ru2: quadrupole coupling eQVzz +0.11 mm/s, from Vzz = +1.43 along c (along its bonds to Sc and Zr) and η = 0.", "Vzz is in 10²¹ V/m², and the coupling is for Q = +231 mb, which is the excited level's.", "By ABINIT in r²SCAN, with every atom held where it was in our DFT code's calculation, the isomer shift of ⁹⁹Ru is −0.13 mm/s at Ru1 and −0.15 mm/s at Ru2, with a mean of −0.14. ABINIT freezes the core electrons, so it has a straight-line calibration of its own, which misses 11 measured sites by 0.06 mm/s on average.", "ABINIT's shift is for our DFT code's structure, and comes from a line of its own, fitted to nearly the same measured crystals. The number of sites follows from the structure, which the repeat holds, so it isn't checked."]}], "notes_on_the_results": {"notes": ["At Ru1, a coarser mesh of k-points changes the quadrupole coupling by 0.01 mm/s.", "By Löwdin's projections, Ru1's d orbitals hold 7.55 electrons, and dxy + dx²−y² − (dxz + dyz)/2 − dz² is −0.04, with z along the axis of Vzz; Ru2's d orbitals hold 7.59 electrons, and dxy + dx²−y² − (dxz + dyz)/2 − dz² is +0.04, with z along the axis of Vzz. These counts move charge from anions to cations, so they compare only between sites with like neighbours, and to about 0.03 electron. A positive imbalance makes Vzz more positive, but uneven p orbitals, which aren't counted, often outweigh it."]}, "run_times": {"this_property": ["Our DFT code, r²SCAN single point with electric field gradients (8 atoms, 2,916 k-points): 12 s on 16 vCPUs (AMD EPYC).", "Our DFT code, r²SCAN single point with electric field gradients (8 atoms, 1,372 k-points): 26 s on 4 vCPUs (AMD EPYC).", "Our DFT code, r²SCAN single point (8 atoms, 864 k-points): 21 s on 4 vCPUs (AMD EPYC).", "Together these used 6.3 vCPU-minutes."]}}